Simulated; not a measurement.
{"formula": "CaMg2Rh", "space_group": "Cmcm", "property": "electric field gradients and quadrupole couplings", "method": {"name": "r²SCAN", "program": "dft", "known_error": "In our tests on 74 crystals, 83 quadrupole couplings of various elements lay typically 10% from the measured ones, and within 25% four times in five, though small ones can be far off."}, "notes": ["The gradients are for atoms at rest. Vzz is the tensor's principal value of largest size. A coupling is the size of eQVzz/h, for the isotope's tabulated quadrupole moment Q (Stone, IAEA, INDC(NDS)-0833, 2021)."], "caution": "Some of these results are doubtful; see the notes after them.", "values": {"sites": {"Ca": {"Vzz_1e21_V_per_m2": 3.26, "asymmetry": 0.77, "isotope": "43Ca", "quadrupole_coupling_size_MHz": 3.21, "highest_NQR_line_MHz": 0.645}, "Mg": {"Vzz_1e21_V_per_m2": 1.28, "asymmetry": 0.61, "Vzz_axis": "along b", "isotope": "25Mg", "quadrupole_coupling_size_MHz": 6.18, "highest_NQR_line_MHz": 1.74}, "Rh": {"Vzz_1e21_V_per_m2": -0.88, "asymmetry": 0.37}}}, "structure": {"cell": {"a": 4.253, "b": 10.461, "c": 7.987}, "sites": [["Ca", "4c", 0, 0.0562, 0.25], ["Mg", "8f", 0, 0.3387, 0.0613], ["Rh", "4c", 0, 0.7673, 0.25]], "relaxed_in": "r²SCAN", "starting_structure": "a calculated one from the Alexandria database"}, "ground_state": {"method": "r²SCAN", "program": "dft", "energy_above_hull_meV_per_atom": 15, "magnetic_order": "none"}, "notes_on_the_results": {"notes": ["At Ca and Rh, a coarser mesh of k-points may change the gradient by up to a quarter, or by 0.04 × 10²¹ V/m² where it is small.", "The remaining notes are on the crystal's structure and ground state.", "The crystal lies 15 meV per atom above another structure of this formula, one built by analogy with a form of CaRhGa₂, in space group Pnma."]}, "run_times": {"this_property": ["r²SCAN single point with electric field gradients, 2 runs (8 atoms): 8 s (1,024 k-points) and 14 s (2,240 k-points) on 16 vCPUs (AMD EPYC)."]}}